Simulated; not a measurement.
{"formula": "Ag5VS4F2", "space_group": "Amm2", "property": "surface energy and band edges", "of": {"face": "(0 1 0)", "termination": "Ag2F, with S at 0.38 Å beneath it as cut"}, "method": {"name": "r²SCAN on a slab, with HSE06 for the band edges that are marked so", "program": "dft", "known_error": "In our tests on ten faces, ionisation energies were on average 0.4 eV off in HSE06 and 0.8 in r²SCAN, and up to 1.1 and 1.7 too low (MgO), and seven faces' affinities 0.3 and 0.4 eV off on average, and up to 0.9 and 1.2; the surface energy is untested."}, "notes": ["The band edges are the crystal's own, and leave out the face's states in the gap.", "The cut breaks 9.8 Ag–F (2.59 Å) and 9.8 Ag–S (2.58 Å) bonds per nm², for the two new faces together.", "The slab is bare and stoichiometric. A learned potential (PET-OMat) chose its cut and starting positions, from which r²SCAN relaxed it, with its middle held. A reconstruction may have been missed.", "The remaining notes are on the crystal's structure and ground state.", "r²SCAN puts Cu's and Ag's filled d levels too high, so such a compound's gap is typically 0.6 to 1.1 eV too narrow, and can close."], "caution": "Some of these results are doubtful; see the notes after them.", "structure": {"cell": {"a": 6.913, "b": 11.184, "c": 5.92}, "sites": [["Ag", "2a", 0, 0, 0], ["Ag", "8f", 0.2535, 0.1921, 0.4691], ["V", "2b", 0.5, 0, 0.9067], ["S", "4c", 0.2475, 0, 0.6884], ["S", "4e", 0.5, 0.1558, 0.125], ["F", "4d", 0, 0.186, 0.1928]], "relaxed_in": "r²SCAN", "starting_structure": "a calculated one, made by putting other elements into a structure from the Materials Project or the Crystallography Open Database and relaxing it with the learned potential PET-OMat", "slab": {"atoms": 36, "thickness_A": 16.8, "surface_cell": {"a": 5.92, "b": 6.91, "gamma": 90.0}}}, "values": {"surface_energy_J_per_m2": 0.24, "ionisation_energy_eV": 5.86, "electron_affinity_eV": 5.42, "ionisation_energy_hse06_eV": 6.23, "electron_affinity_hse06_eV": 5.12, "gap_at_face_eV": 0.24, "filled_surface_states_above_valence_top_eV": 0.2, "tensile_surface_stress_averaged_over_directions_N_per_m": -0.7, "outer_atoms_move_out_from_slab_middle_A": {"F": -0.3, "Ag": -0.84}}, "ground_state": {"method": "r²SCAN", "program": "dft", "energy_above_hull_meV_per_atom": 197, "magnetic_order": "none"}, "notes_on_the_results": {"notes": ["Relaxing moves Ag atoms by up to 1.1 Å, so the values are of a face that has rearranged, and may no longer end as it was cut."]}, "run_times": {"this_property": ["The learned potential PET-OMat, first guess at the structure, which DFT may not use (12 atoms): 14 s on 4 vCPUs (AMD EPYC).", "The learned potential PET-OMat, screening and relaxations of candidate slabs, 2 runs (at most 128 atoms): 2.2 min (1 face) and 4.9 min (12 faces) on 16 vCPUs.", "r²SCAN single point, 5 runs: from 35 s (36 atoms, 25 k-points, cell with vacuum) to 11 min (144 atoms, 24 k-points, cell with vacuum) on 16 vCPUs, summing to 19 min.", "r²SCAN single point, 3 runs: from 29 s (12 atoms, 175 k-points) to 44 s (24 atoms, 25 k-points, cell with vacuum) on 4 vCPUs, summing to 1.7 min.", "r²SCAN relaxation in a fixed cell, 2 runs (16 k-points, cell with vacuum): 25 s (24 atoms, 7 steps) and 36 s (36 atoms, 6 steps) on 16 vCPUs (AMD EPYC).", "r²SCAN single point with band energies (36 atoms, 25 k-points, bands at 22 k-points, cell with vacuum): 55 s on 16 vCPUs (AMD EPYC).", "r²SCAN single point with band energies (12 atoms, 90 k-points, bands at 1 k-point): 18 s on 4 vCPUs (AMD EPYC).", "HSE06 single point with band energies (12 atoms, 90 k-points, bands at 5 k-points): 36 s on 16 vCPUs (AMD EPYC).", "HSE06 single point (24 atoms, 9 k-points, cell with vacuum): 55 s on 16 vCPUs (AMD EPYC).", "Together these used 8.2 vCPU-hours.", "These runs were for 2 cuts of its faces together."]}}